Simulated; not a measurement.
{"series": "Core levels after adsorption of Zr(NEtMe)4 on amorphous SiO₂", "what_changes": "how the surface is ended", "about": "These values are gathered from the members' own records, and the series may have further members that aren't given here. A pair of members is compared in the methods that have both. The methods disagree on it if two put it in opposite orders, each by more than any stated margin, and it's otherwise too close to tell if one is within that margin. Signs are counted likewise. A percentage is null where the mean size is within the margin. Agreement between methods doesn't show that they're right.", "quantities": [{"quantity": "Zr 3d5/2 binding energy from the clean face's vacuum level, in eV", "methods_and_checks": ["Plane-wave PAW DFT in VASP 6.6.1, as the difference of total energies with and without a core hole, corrected on a surface for the hole's periodic images. Each functional takes the same structure, which r²SCAN+rVV10 in our DFT code relaxed, mostly from a learned potential's proposal. Each element's binding energies are tied to one measured line, so the functionals' agreement on their size shows little, and it's their changes between members that test them. The runs have a frozen core, and on our test molecules r²SCAN's 2p shifts of Al, Si, P and S were on average 6 to 7% larger than all-electron PySCF's, by up to 0.6 eV, and some metals' were off by as large a share or more. A small shift whose initial- and final-state parts nearly cancel can be off by a larger one. A member with unlike atoms of an element gives the sort that its note names. Unless the quantity names an element, that atom can be of another element from one member to the next, as the one that binds comes first. Outside metals each face has its own zero, its vacuum level, so a change of binding energy between faces includes that of their potentials, and spectra wouldn't show it as it stands. Members can differ in their site and coverage, and their own records have the known errors."], "members": [{"member": "amorphous SiO₂ with 4.1 Si–CH₃ per nm²", "note": "3d5/2 of Zr in Zr(NEtMe)4 (which has no bond to the surface), bonded to 4 N; its sort is unchecked against measurements", "r²SCAN": 184.51, "HSE06": 184.51, "PBEsol": 184.19}, {"member": "amorphous SiO₂ with 4.1 OH per nm²", "note": "3d5/2 of Zr in Zr(NEtMe)4 (which has no bond to the surface), bonded to 4 N; its own record has a doubt; its sort is unchecked against measurements", "r²SCAN": 186.0, "HSE06": 186.02, "PBEsol": 185.69}, {"member": "dried amorphous SiO₂, with strained, exposed Si and 1.4 free OH per nm²", "note": "3d5/2 of Zr in Zr(NEtMe)4, bonded to 4 N, and to O of the surface; its sort is unchecked against measurements", "r²SCAN": 187.13, "HSE06": 187.18, "PBEsol": 186.79}], "agreement": {"margin": 0.1, "all methods": {"on_each_member's_sign": {"agree": 3, "disagree": 0}, "on_each_pair's_order": {"agree": 3, "disagree": 0}}, "HSE06 against r²SCAN": {"on_each_member's_sign": {"agree": 3, "disagree": 0}, "on_each_pair's_order": {"agree": 3, "disagree": 0}, "mean_difference": 0.0233, "mean_absolute_difference_as_percent_of_the_mean_size": 0.0, "mean_absolute_difference_in_changes_between_members_as_percent_of_their_mean_size": 1.9}, "PBEsol against r²SCAN": {"on_each_member's_sign": {"agree": 3, "disagree": 0}, "on_each_pair's_order": {"agree": 3, "disagree": 0}, "mean_difference": -0.323, "mean_absolute_difference_as_percent_of_the_mean_size": 0.2, "mean_absolute_difference_in_changes_between_members_as_percent_of_their_mean_size": 1.1}}}, {"quantity": "shift from free Zr(NEtMe)4's Zr bonded to 4 N, in eV", "methods_and_checks": ["Plane-wave PAW DFT in VASP 6.6.1, as the difference of total energies with and without a core hole, corrected on a surface for the hole's periodic images. Each functional takes the same structure, which r²SCAN+rVV10 in our DFT code relaxed, mostly from a learned potential's proposal. Each element's binding energies are tied to one measured line, so the functionals' agreement on their size shows little, and it's their changes between members that test them. The runs have a frozen core, and on our test molecules r²SCAN's 2p shifts of Al, Si, P and S were on average 6 to 7% larger than all-electron PySCF's, by up to 0.6 eV, and some metals' were off by as large a share or more. A small shift whose initial- and final-state parts nearly cancel can be off by a larger one. A member with unlike atoms of an element gives the sort that its note names. Unless the quantity names an element, that atom can be of another element from one member to the next, as the one that binds comes first. Outside metals each face has its own zero, its vacuum level, so a change of binding energy between faces includes that of their potentials, and spectra wouldn't show it as it stands. Members can differ in their site and coverage, and their own records have the known errors."], "members": [{"member": "amorphous SiO₂ with 4.1 Si–CH₃ per nm²", "note": "3d5/2 of Zr in Zr(NEtMe)4 (which has no bond to the surface), bonded to 4 N; counted from free Zr(NEtMe)4's Zr bonded to 4 N; its sort is unchecked against measurements", "r²SCAN": -0.64, "HSE06": -0.64, "PBEsol": -0.68}, {"member": "amorphous SiO₂ with 4.1 OH per nm²", "note": "3d5/2 of Zr in Zr(NEtMe)4 (which has no bond to the surface), bonded to 4 N; counted from free Zr(NEtMe)4's Zr bonded to 4 N; its own record has a doubt; its sort is unchecked against measurements", "r²SCAN": 0.85, "HSE06": 0.87, "PBEsol": 0.82}, {"member": "dried amorphous SiO₂, with strained, exposed Si and 1.4 free OH per nm²", "note": "3d5/2 of Zr in Zr(NEtMe)4, bonded to 4 N, and to O of the surface; counted from free Zr(NEtMe)4's Zr bonded to 4 N; its sort is unchecked against measurements", "r²SCAN": 1.98, "HSE06": 2.02, "PBEsol": 1.92}], "agreement": {"margin": 0.1, "all methods": {"on_each_member's_sign": {"agree": 3, "disagree": 0}, "on_each_pair's_order": {"agree": 3, "disagree": 0}}, "HSE06 against r²SCAN": {"on_each_member's_sign": {"agree": 3, "disagree": 0}, "on_each_pair's_order": {"agree": 3, "disagree": 0}, "mean_difference": 0.02, "mean_absolute_difference_as_percent_of_the_mean_size": 1.7, "mean_absolute_difference_in_changes_between_members_as_percent_of_their_mean_size": 1.5}, "PBEsol against r²SCAN": {"on_each_member's_sign": {"agree": 3, "disagree": 0}, "on_each_pair's_order": {"agree": 3, "disagree": 0}, "mean_difference": -0.0433, "mean_absolute_difference_as_percent_of_the_mean_size": 3.7, "mean_absolute_difference_in_changes_between_members_as_percent_of_their_mean_size": 1.1}}}, {"quantity": "N 1s binding energy from the clean face's vacuum level, in eV", "methods_and_checks": ["Plane-wave PAW DFT in VASP 6.6.1, as the difference of total energies with and without a core hole, corrected on a surface for the hole's periodic images. Each functional takes the same structure, which r²SCAN+rVV10 in our DFT code relaxed, mostly from a learned potential's proposal. Each element's binding energies are tied to one measured line, so the functionals' agreement on their size shows little, and it's their changes between members that test them. The runs have a frozen core, and on our test molecules r²SCAN's 2p shifts of Al, Si, P and S were on average 6 to 7% larger than all-electron PySCF's, by up to 0.6 eV, and some metals' were off by as large a share or more. A small shift whose initial- and final-state parts nearly cancel can be off by a larger one. A member with unlike atoms of an element gives the sort that its note names. Unless the quantity names an element, that atom can be of another element from one member to the next, as the one that binds comes first. Outside metals each face has its own zero, its vacuum level, so a change of binding energy between faces includes that of their potentials, and spectra wouldn't show it as it stands. Members can differ in their site and coverage, and their own records have the known errors."], "members": [{"member": "amorphous SiO₂ with 4.1 Si–CH₃ per nm²", "note": "1s of N in Zr(NEtMe)4 (which has no bond to the surface), bonded to 2 C and Zr; its sort is unchecked against measurements", "r²SCAN": 401.8, "HSE06": 401.82, "PBEsol": 401.93}, {"member": "amorphous SiO₂ with 4.1 OH per nm²", "note": "1s of N in Zr(NEtMe)4 (which has no bond to the surface), bonded to 2 C and Zr; its own record has a doubt; its sort is unchecked against measurements", "r²SCAN": 403.38, "HSE06": 403.44, "PBEsol": 403.53}, {"member": "dried amorphous SiO₂, with strained, exposed Si and 1.4 free OH per nm²", "note": "1s of N in Zr(NEtMe)4, bonded to 2 C and Zr, and to Si of the surface; its sort is unchecked against measurements", "r²SCAN": 404.78, "HSE06": 404.88, "PBEsol": 404.92}], "agreement": {"margin": 0.1, "all methods": {"on_each_member's_sign": {"agree": 3, "disagree": 0}, "on_each_pair's_order": {"agree": 3, "disagree": 0}}, "HSE06 against r²SCAN": {"on_each_member's_sign": {"agree": 3, "disagree": 0}, "on_each_pair's_order": {"agree": 3, "disagree": 0}, "mean_difference": 0.06, "mean_absolute_difference_as_percent_of_the_mean_size": 0.0, "mean_absolute_difference_in_changes_between_members_as_percent_of_their_mean_size": 2.7}, "PBEsol against r²SCAN": {"on_each_member's_sign": {"agree": 3, "disagree": 0}, "on_each_pair's_order": {"agree": 3, "disagree": 0}, "mean_difference": 0.14, "mean_absolute_difference_as_percent_of_the_mean_size": 0.0, "mean_absolute_difference_in_changes_between_members_as_percent_of_their_mean_size": 0.7}}}, {"quantity": "shift from free Zr(NEtMe)4's N bonded to 2 C and Zr, in eV", "methods_and_checks": ["Plane-wave PAW DFT in VASP 6.6.1, as the difference of total energies with and without a core hole, corrected on a surface for the hole's periodic images. Each functional takes the same structure, which r²SCAN+rVV10 in our DFT code relaxed, mostly from a learned potential's proposal. Each element's binding energies are tied to one measured line, so the functionals' agreement on their size shows little, and it's their changes between members that test them. The runs have a frozen core, and on our test molecules r²SCAN's 2p shifts of Al, Si, P and S were on average 6 to 7% larger than all-electron PySCF's, by up to 0.6 eV, and some metals' were off by as large a share or more. A small shift whose initial- and final-state parts nearly cancel can be off by a larger one. A member with unlike atoms of an element gives the sort that its note names. Unless the quantity names an element, that atom can be of another element from one member to the next, as the one that binds comes first. Outside metals each face has its own zero, its vacuum level, so a change of binding energy between faces includes that of their potentials, and spectra wouldn't show it as it stands. Members can differ in their site and coverage, and their own records have the known errors."], "members": [{"member": "amorphous SiO₂ with 4.1 Si–CH₃ per nm²", "note": "1s of N in Zr(NEtMe)4 (which has no bond to the surface), bonded to 2 C and Zr; counted from free Zr(NEtMe)4's N bonded to 2 C and Zr; its sort is unchecked against measurements", "r²SCAN": -0.85, "HSE06": -0.85, "PBEsol": -0.9}, {"member": "amorphous SiO₂ with 4.1 OH per nm²", "note": "1s of N in Zr(NEtMe)4 (which has no bond to the surface), bonded to 2 C and Zr; counted from free Zr(NEtMe)4's N bonded to 2 C and Zr; its own record has a doubt; its sort is unchecked against measurements", "r²SCAN": 0.73, "HSE06": 0.77, "PBEsol": 0.7}, {"member": "dried amorphous SiO₂, with strained, exposed Si and 1.4 free OH per nm²", "note": "1s of N in Zr(NEtMe)4, bonded to 2 C and Zr, and to Si of the surface; counted from free Zr(NEtMe)4's N bonded to 2 C and Zr; its sort is unchecked against measurements", "r²SCAN": 2.14, "HSE06": 2.21, "PBEsol": 2.09}], "agreement": {"margin": 0.1, "all methods": {"on_each_member's_sign": {"agree": 3, "disagree": 0}, "on_each_pair's_order": {"agree": 3, "disagree": 0}}, "HSE06 against r²SCAN": {"on_each_member's_sign": {"agree": 3, "disagree": 0}, "on_each_pair's_order": {"agree": 3, "disagree": 0}, "mean_difference": 0.0367, "mean_absolute_difference_as_percent_of_the_mean_size": 3.0, "mean_absolute_difference_in_changes_between_members_as_percent_of_their_mean_size": 2.3}, "PBEsol against r²SCAN": {"on_each_member's_sign": {"agree": 3, "disagree": 0}, "on_each_pair's_order": {"agree": 3, "disagree": 0}, "mean_difference": -0.0433, "mean_absolute_difference_as_percent_of_the_mean_size": 3.5, "mean_absolute_difference_in_changes_between_members_as_percent_of_their_mean_size": 0.7}}}, {"quantity": "C 1s binding energy from the clean face's vacuum level, in eV", "methods_and_checks": ["Plane-wave PAW DFT in VASP 6.6.1, as the difference of total energies with and without a core hole, corrected on a surface for the hole's periodic images. Each functional takes the same structure, which r²SCAN+rVV10 in our DFT code relaxed, mostly from a learned potential's proposal. Each element's binding energies are tied to one measured line, so the functionals' agreement on their size shows little, and it's their changes between members that test them. The runs have a frozen core, and on our test molecules r²SCAN's 2p shifts of Al, Si, P and S were on average 6 to 7% larger than all-electron PySCF's, by up to 0.6 eV, and some metals' were off by as large a share or more. A small shift whose initial- and final-state parts nearly cancel can be off by a larger one. A member with unlike atoms of an element gives the sort that its note names. Unless the quantity names an element, that atom can be of another element from one member to the next, as the one that binds comes first. Outside metals each face has its own zero, its vacuum level, so a change of binding energy between faces includes that of their potentials, and spectra wouldn't show it as it stands. Members can differ in their site and coverage, and their own records have the known errors."], "members": [{"member": "amorphous SiO₂ with 4.1 Si–CH₃ per nm²", "note": "1s of C in Zr(NEtMe)4 (which has no bond to the surface), bonded to 2 H, N and C; its sort is unchecked against measurements", "r²SCAN": 290.02, "HSE06": 290.06, "PBEsol": 290.0}, {"member": "amorphous SiO₂ with 4.1 OH per nm²", "note": "1s of C in Zr(NEtMe)4 (which has no bond to the surface), bonded to 2 H, N and C; its own record has a doubt; its sort is unchecked against measurements", "r²SCAN": 290.92, "HSE06": 290.96, "PBEsol": 290.87}, {"member": "dried amorphous SiO₂, with strained, exposed Si and 1.4 free OH per nm²", "note": "1s of C in Zr(NEtMe)4, bonded to 3 H and N; its sort is unchecked against measurements", "r²SCAN": 291.65, "HSE06": 291.69, "PBEsol": 291.59}]}, {"quantity": "shift from free Zr(NEtMe)4's C bonded to 2 H, N and C, in eV", "methods_and_checks": ["Plane-wave PAW DFT in VASP 6.6.1, as the difference of total energies with and without a core hole, corrected on a surface for the hole's periodic images. Each functional takes the same structure, which r²SCAN+rVV10 in our DFT code relaxed, mostly from a learned potential's proposal. Each element's binding energies are tied to one measured line, so the functionals' agreement on their size shows little, and it's their changes between members that test them. The runs have a frozen core, and on our test molecules r²SCAN's 2p shifts of Al, Si, P and S were on average 6 to 7% larger than all-electron PySCF's, by up to 0.6 eV, and some metals' were off by as large a share or more. A small shift whose initial- and final-state parts nearly cancel can be off by a larger one. A member with unlike atoms of an element gives the sort that its note names. Unless the quantity names an element, that atom can be of another element from one member to the next, as the one that binds comes first. Outside metals each face has its own zero, its vacuum level, so a change of binding energy between faces includes that of their potentials, and spectra wouldn't show it as it stands. Members can differ in their site and coverage, and their own records have the known errors."], "members": [{"member": "amorphous SiO₂ with 4.1 Si–CH₃ per nm²", "note": "1s of C in Zr(NEtMe)4 (which has no bond to the surface), bonded to 2 H, N and C; counted from free Zr(NEtMe)4's C bonded to 2 H, N and C; its sort is unchecked against measurements", "r²SCAN": -0.76, "HSE06": -0.76, "PBEsol": -0.79}, {"member": "amorphous SiO₂ with 4.1 OH per nm²", "note": "1s of C in Zr(NEtMe)4 (which has no bond to the surface), bonded to 2 H, N and C; counted from free Zr(NEtMe)4's C bonded to 2 H, N and C; its own record has a doubt; its sort is unchecked against measurements", "r²SCAN": 0.14, "HSE06": 0.14, "PBEsol": 0.08}, {"member": "dried amorphous SiO₂, with strained, exposed Si and 1.4 free OH per nm²", "note": "1s of C in Zr(NEtMe)4, bonded to 2 H, N and C; the mean of 3 at 0.97 and 1 at 1.49 in r²SCAN; counted from free Zr(NEtMe)4's C bonded to 2 H, N and C; its sort is unchecked against measurements", "r²SCAN": 1.1, "HSE06": 1.12, "PBEsol": 1.06}], "agreement": {"margin": 0.1, "all methods": {"on_each_member's_sign": {"agree": 2, "disagree": 0, "too_close_to_tell": 1}, "on_each_pair's_order": {"agree": 3, "disagree": 0}}, "HSE06 against r²SCAN": {"on_each_member's_sign": {"agree": 3, "disagree": 0}, "on_each_pair's_order": {"agree": 3, "disagree": 0}, "mean_difference": 0.00667, "mean_absolute_difference_as_percent_of_the_mean_size": 1.0, "mean_absolute_difference_in_changes_between_members_as_percent_of_their_mean_size": 1.1}, "PBEsol against r²SCAN": {"on_each_member's_sign": {"agree": 2, "disagree": 0, "too_close_to_tell": 1}, "on_each_pair's_order": {"agree": 3, "disagree": 0}, "mean_difference": -0.0433, "mean_absolute_difference_as_percent_of_the_mean_size": 6.5, "mean_absolute_difference_in_changes_between_members_as_percent_of_their_mean_size": 1.6}}}, {"quantity": "shift from free Zr(NEtMe)4's C bonded to 3 H and N, in eV", "methods_and_checks": ["Plane-wave PAW DFT in VASP 6.6.1, as the difference of total energies with and without a core hole, corrected on a surface for the hole's periodic images. Each functional takes the same structure, which r²SCAN+rVV10 in our DFT code relaxed, mostly from a learned potential's proposal. Each element's binding energies are tied to one measured line, so the functionals' agreement on their size shows little, and it's their changes between members that test them. The runs have a frozen core, and on our test molecules r²SCAN's 2p shifts of Al, Si, P and S were on average 6 to 7% larger than all-electron PySCF's, by up to 0.6 eV, and some metals' were off by as large a share or more. A small shift whose initial- and final-state parts nearly cancel can be off by a larger one. A member with unlike atoms of an element gives the sort that its note names. Unless the quantity names an element, that atom can be of another element from one member to the next, as the one that binds comes first. Outside metals each face has its own zero, its vacuum level, so a change of binding energy between faces includes that of their potentials, and spectra wouldn't show it as it stands. Members can differ in their site and coverage, and their own records have the known errors."], "members": [{"member": "amorphous SiO₂ with 4.1 Si–CH₃ per nm²", "note": "1s of C in Zr(NEtMe)4 (which has no bond to the surface), bonded to 3 H and N; counted from free Zr(NEtMe)4's C bonded to 3 H and N (the mean of 4 such atoms, at 290.77 eV in r²SCAN, which lie from 290.72 to 290.89); its sort is unchecked against measurements", "r²SCAN": -0.71, "HSE06": -0.71, "PBEsol": -0.74}, {"member": "amorphous SiO₂ with 4.1 OH per nm²", "note": "1s of C in Zr(NEtMe)4 (which has no bond to the surface), bonded to 3 H and N; counted from free Zr(NEtMe)4's C bonded to 3 H and N (the mean of 4 such atoms, at 290.77 eV in r²SCAN, which lie from 290.72 to 290.89); its own record has a doubt; its sort is unchecked against measurements", "r²SCAN": 0.26, "HSE06": 0.26, "PBEsol": 0.22}, {"member": "dried amorphous SiO₂, with strained, exposed Si and 1.4 free OH per nm²", "note": "1s of C in Zr(NEtMe)4, bonded to 3 H and N; counted from free Zr(NEtMe)4's C bonded to 3 H and N (the mean of 4 such atoms, at 290.77 eV in r²SCAN, which lie from 290.72 to 290.89); its sort is unchecked against measurements", "r²SCAN": 0.88, "HSE06": 0.89, "PBEsol": 0.85}], "agreement": {"margin": 0.1, "all methods": {"on_each_member's_sign": {"agree": 3, "disagree": 0}, "on_each_pair's_order": {"agree": 3, "disagree": 0}}, "HSE06 against r²SCAN": {"on_each_member's_sign": {"agree": 3, "disagree": 0}, "on_each_pair's_order": {"agree": 3, "disagree": 0}, "mean_difference": 0.00333, "mean_absolute_difference_as_percent_of_the_mean_size": 0.5, "mean_absolute_difference_in_changes_between_members_as_percent_of_their_mean_size": 0.6}, "PBEsol against r²SCAN": {"on_each_member's_sign": {"agree": 3, "disagree": 0}, "on_each_pair's_order": {"agree": 3, "disagree": 0}, "mean_difference": -0.0333, "mean_absolute_difference_as_percent_of_the_mean_size": 5.4, "mean_absolute_difference_in_changes_between_members_as_percent_of_their_mean_size": 0.6}}}, {"quantity": "shift from free Zr(NEtMe)4's C bonded to 3 H and C, in eV", "methods_and_checks": ["Plane-wave PAW DFT in VASP 6.6.1, as the difference of total energies with and without a core hole, corrected on a surface for the hole's periodic images. Each functional takes the same structure, which r²SCAN+rVV10 in our DFT code relaxed, mostly from a learned potential's proposal. Each element's binding energies are tied to one measured line, so the functionals' agreement on their size shows little, and it's their changes between members that test them. The runs have a frozen core, and on our test molecules r²SCAN's 2p shifts of Al, Si, P and S were on average 6 to 7% larger than all-electron PySCF's, by up to 0.6 eV, and some metals' were off by as large a share or more. A small shift whose initial- and final-state parts nearly cancel can be off by a larger one. A member with unlike atoms of an element gives the sort that its note names. Unless the quantity names an element, that atom can be of another element from one member to the next, as the one that binds comes first. Outside metals each face has its own zero, its vacuum level, so a change of binding energy between faces includes that of their potentials, and spectra wouldn't show it as it stands. Members can differ in their site and coverage, and their own records have the known errors."], "members": [{"member": "amorphous SiO₂ with 4.1 Si–CH₃ per nm²", "note": "1s of C in Zr(NEtMe)4 (which has no bond to the surface), bonded to 3 H and C; counted from free Zr(NEtMe)4's C bonded to 3 H and C; its sort is unchecked against measurements", "r²SCAN": -0.85, "HSE06": -0.84, "PBEsol": -0.86}, {"member": "amorphous SiO₂ with 4.1 OH per nm²", "note": "1s of C in Zr(NEtMe)4 (which has no bond to the surface), bonded to 3 H and C; the mean of 2 at 0.02 and 2 at 0.53 in r²SCAN; counted from free Zr(NEtMe)4's C bonded to 3 H and C; its own record has a doubt; its sort is unchecked against measurements", "r²SCAN": 0.28, "HSE06": 0.29, "PBEsol": 0.27}, {"member": "dried amorphous SiO₂, with strained, exposed Si and 1.4 free OH per nm²", "note": "1s of C in Zr(NEtMe)4, bonded to 3 H and C; the mean of 3 at 0.90 and 1 at 1.42 in r²SCAN; counted from free Zr(NEtMe)4's C bonded to 3 H and C; its sort is unchecked against measurements", "r²SCAN": 1.03, "HSE06": 1.06, "PBEsol": 1.02}], "agreement": {"margin": 0.1, "all methods": {"on_each_member's_sign": {"agree": 3, "disagree": 0}, "on_each_pair's_order": {"agree": 3, "disagree": 0}}, "HSE06 against r²SCAN": {"on_each_member's_sign": {"agree": 3, "disagree": 0}, "on_each_pair's_order": {"agree": 3, "disagree": 0}, "mean_difference": 0.0167, "mean_absolute_difference_as_percent_of_the_mean_size": 2.3, "mean_absolute_difference_in_changes_between_members_as_percent_of_their_mean_size": 1.1}, "PBEsol against r²SCAN": {"on_each_member's_sign": {"agree": 3, "disagree": 0}, "on_each_pair's_order": {"agree": 3, "disagree": 0}, "mean_difference": -0.01, "mean_absolute_difference_as_percent_of_the_mean_size": 1.4, "mean_absolute_difference_in_changes_between_members_as_percent_of_their_mean_size": 0.0}}}]}